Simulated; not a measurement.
{"series": "β-hydride elimination, as the cover of the other sites changes (reaction: C₃H₇* → H* + C₃H₆(g); crystal: Ge; face: (001)-2×1; other atom's group: H; at the two atoms of one dimer (Ge–C₃H₇ and Ge–H))", "what_changes": "the cover of the other sites", "about": "These values are gathered from the members' own records, and the series may have further members that aren't given here. A pair of members is compared in the methods that have both. The methods disagree on it if two put it in opposite orders, each by more than any stated margin, and it's otherwise too close to tell if one is within that margin. Signs are counted likewise. A percentage is null where the mean size is within the margin. Agreement between methods doesn't show that they're right.", "quantities": [{"quantity": "the barrier from the lowest earlier minimum on the surface to the saddle, in eV", "methods_and_checks": [{"for": ["H"], "about": "Plane-wave PAW DFT on slabs in the DFT code, with no zero-point terms. A learned potential proposed the structures, r²SCAN+rVV10 converged them, and any other method is a single point on those. Too few measurements were found to check this sort of step. Against 2 barriers to ethylene's leaving from ethyl groups on Si(001), with and without Ge, with zero-point terms added and the lowest of our mechanisms for each, r²SCAN+rVV10 was off by 0.06 eV on average (3% of their mean size), and too high in 1. On the same structures the error was 0.17 eV (9%) in HSE06-D3(BJ), 0.16 eV (8%) in rev-vdW-DF2, 0.59 eV (31%) in RPBE. Both references rest on desorption peaks with an assumed prefactor, and are uncertain by about 15%. RPBE has no dispersion term, so can put a state that dispersion binds, as it does a large adsorbed molecule, far too high. The methods' agreement is therefore also counted without it. A value “on a cluster” is a hybrid's on the slab, corrected to the named method on a cluster that is cut from it, and so isn't independent of that hybrid's."}, {"for": ["none"], "about": "Plane-wave PAW DFT on slabs in the DFT code, with no zero-point terms. A learned potential proposed the structures, r²SCAN+rVV10 converged them, and any other method is a single point on those. Too few measurements were found to check this sort of step. Against 2 barriers to ethylene's leaving from ethyl groups on Si(001), with and without Ge, with zero-point terms added and the lowest of our mechanisms for each, r²SCAN+rVV10 was off by 0.06 eV on average (3% of their mean size), and too high in 1. On the same structures the error was 0.17 eV (9%) in HSE06-D3(BJ), 0.16 eV (8%) in rev-vdW-DF2, 0.59 eV (31%) in RPBE. Both references rest on desorption peaks with an assumed prefactor, and are uncertain by about 15%. RPBE has no dispersion term, so can put a state that dispersion binds, as it does a large adsorbed molecule, far too high. The methods' agreement is therefore also counted without it."}], "members": [{"member": "H", "r²SCAN+rVV10": 3.19, "CCSD(T) on a cluster": 3.62, "HSE06-D3(BJ)": 3.36, "rev-vdW-DF2": 2.9, "RPBE": 3.02, "ωB97M-V on a cluster": 3.54}, {"member": "none", "r²SCAN+rVV10": 1.59, "HSE06-D3(BJ)": 1.81, "rev-vdW-DF2": 1.52, "RPBE": 1.57}], "agreement": {"margin": 0.03, "all methods but CCSD(T) on a cluster and RPBE and ωB97M-V on a cluster": {"on_each_member's_sign": {"agree": 2, "disagree": 0}, "on_each_pair's_order": {"agree": 1, "disagree": 0}}, "all methods": {"on_each_member's_sign": {"agree": 2, "disagree": 0}, "on_each_pair's_order": {"agree": 1, "disagree": 0}}, "HSE06-D3(BJ) against r²SCAN+rVV10": {"on_each_member's_sign": {"agree": 2, "disagree": 0}, "on_each_pair's_order": {"agree": 1, "disagree": 0}, "mean_difference": 0.195, "mean_absolute_difference_as_percent_of_the_mean_size": 8.2, "mean_absolute_difference_in_changes_between_members_as_percent_of_their_mean_size": 3.1}, "rev-vdW-DF2 against r²SCAN+rVV10": {"on_each_member's_sign": {"agree": 2, "disagree": 0}, "on_each_pair's_order": {"agree": 1, "disagree": 0}, "mean_difference": -0.18, "mean_absolute_difference_as_percent_of_the_mean_size": 7.5, "mean_absolute_difference_in_changes_between_members_as_percent_of_their_mean_size": 13.7}, "RPBE against r²SCAN+rVV10": {"on_each_member's_sign": {"agree": 2, "disagree": 0}, "on_each_pair's_order": {"agree": 1, "disagree": 0}, "mean_difference": -0.095, "mean_absolute_difference_as_percent_of_the_mean_size": 4.0, "mean_absolute_difference_in_changes_between_members_as_percent_of_their_mean_size": 9.4}}}, {"quantity": "the largest rise on the whole way from the reactants to the products, any desorption included, in eV", "methods_and_checks": [{"for": ["H"], "about": "Plane-wave PAW DFT on slabs in the DFT code, with no zero-point terms. A learned potential proposed the structures, r²SCAN+rVV10 converged them, and any other method is a single point on those. Too few measurements were found to check this sort of step. Against 2 barriers to ethylene's leaving from ethyl groups on Si(001), with and without Ge, with zero-point terms added and the lowest of our mechanisms for each, r²SCAN+rVV10 was off by 0.06 eV on average (3% of their mean size), and too high in 1. On the same structures the error was 0.17 eV (9%) in HSE06-D3(BJ), 0.16 eV (8%) in rev-vdW-DF2, 0.59 eV (31%) in RPBE. Both references rest on desorption peaks with an assumed prefactor, and are uncertain by about 15%. RPBE has no dispersion term, so can put a state that dispersion binds, as it does a large adsorbed molecule, far too high. The methods' agreement is therefore also counted without it. A value “on a cluster” is a hybrid's on the slab, corrected to the named method on a cluster that is cut from it, and so isn't independent of that hybrid's."}, {"for": ["none"], "about": "Plane-wave PAW DFT on slabs in the DFT code, with no zero-point terms. A learned potential proposed the structures, r²SCAN+rVV10 converged them, and any other method is a single point on those. Too few measurements were found to check this sort of step. Against 2 barriers to ethylene's leaving from ethyl groups on Si(001), with and without Ge, with zero-point terms added and the lowest of our mechanisms for each, r²SCAN+rVV10 was off by 0.06 eV on average (3% of their mean size), and too high in 1. On the same structures the error was 0.17 eV (9%) in HSE06-D3(BJ), 0.16 eV (8%) in rev-vdW-DF2, 0.59 eV (31%) in RPBE. Both references rest on desorption peaks with an assumed prefactor, and are uncertain by about 15%. RPBE has no dispersion term, so can put a state that dispersion binds, as it does a large adsorbed molecule, far too high. The methods' agreement is therefore also counted without it."}], "members": [{"member": "H", "r²SCAN+rVV10": 3.19, "CCSD(T) on a cluster": 3.62, "HSE06-D3(BJ)": 3.36, "rev-vdW-DF2": 2.9, "RPBE": 3.02, "ωB97M-V on a cluster": 3.54}, {"member": "none", "r²SCAN+rVV10": 1.88, "HSE06-D3(BJ)": 2.03, "rev-vdW-DF2": 1.68, "RPBE": 1.57}], "agreement": {"margin": 0.03, "all methods but CCSD(T) on a cluster and RPBE and ωB97M-V on a cluster": {"on_each_member's_sign": {"agree": 2, "disagree": 0}, "on_each_pair's_order": {"agree": 1, "disagree": 0}}, "all methods": {"on_each_member's_sign": {"agree": 2, "disagree": 0}, "on_each_pair's_order": {"agree": 1, "disagree": 0}}, "HSE06-D3(BJ) against r²SCAN+rVV10": {"on_each_member's_sign": {"agree": 2, "disagree": 0}, "on_each_pair's_order": {"agree": 1, "disagree": 0}, "mean_difference": 0.16, "mean_absolute_difference_as_percent_of_the_mean_size": 6.3, "mean_absolute_difference_in_changes_between_members_as_percent_of_their_mean_size": 1.5}, "rev-vdW-DF2 against r²SCAN+rVV10": {"on_each_member's_sign": {"agree": 2, "disagree": 0}, "on_each_pair's_order": {"agree": 1, "disagree": 0}, "mean_difference": -0.245, "mean_absolute_difference_as_percent_of_the_mean_size": 9.7, "mean_absolute_difference_in_changes_between_members_as_percent_of_their_mean_size": 6.9}, "RPBE against r²SCAN+rVV10": {"on_each_member's_sign": {"agree": 2, "disagree": 0}, "on_each_pair's_order": {"agree": 1, "disagree": 0}, "mean_difference": -0.24, "mean_absolute_difference_as_percent_of_the_mean_size": 9.5, "mean_absolute_difference_in_changes_between_members_as_percent_of_their_mean_size": 10.7}}}, {"quantity": "the reaction energy, in eV", "methods_and_checks": [{"for": ["H"], "about": "Plane-wave PAW DFT on slabs in the DFT code, with no zero-point terms. A learned potential proposed the structures, r²SCAN+rVV10 converged them, and any other method is a single point on those. Too few measurements were found to check this sort of step. Against 2 barriers to ethylene's leaving from ethyl groups on Si(001), with and without Ge, with zero-point terms added and the lowest of our mechanisms for each, r²SCAN+rVV10 was off by 0.06 eV on average (3% of their mean size), and too high in 1. On the same structures the error was 0.17 eV (9%) in HSE06-D3(BJ), 0.16 eV (8%) in rev-vdW-DF2, 0.59 eV (31%) in RPBE. Both references rest on desorption peaks with an assumed prefactor, and are uncertain by about 15%. RPBE has no dispersion term, so can put a state that dispersion binds, as it does a large adsorbed molecule, far too high. The methods' agreement is therefore also counted without it. A value “on a cluster” is a hybrid's on the slab, corrected to the named method on a cluster that is cut from it, and so isn't independent of that hybrid's."}, {"for": ["none"], "about": "Plane-wave PAW DFT on slabs in the DFT code, with no zero-point terms. A learned potential proposed the structures, r²SCAN+rVV10 converged them, and any other method is a single point on those. Too few measurements were found to check this sort of step. Against 2 barriers to ethylene's leaving from ethyl groups on Si(001), with and without Ge, with zero-point terms added and the lowest of our mechanisms for each, r²SCAN+rVV10 was off by 0.06 eV on average (3% of their mean size), and too high in 1. On the same structures the error was 0.17 eV (9%) in HSE06-D3(BJ), 0.16 eV (8%) in rev-vdW-DF2, 0.59 eV (31%) in RPBE. Both references rest on desorption peaks with an assumed prefactor, and are uncertain by about 15%. RPBE has no dispersion term, so can put a state that dispersion binds, as it does a large adsorbed molecule, far too high. The methods' agreement is therefore also counted without it."}], "members": [{"member": "H", "r²SCAN+rVV10": 1.48, "CCSD(T) on a cluster": 1.49, "HSE06-D3(BJ)": 1.6, "rev-vdW-DF2": 1.35, "RPBE": 0.83, "ωB97M-V on a cluster": 1.48}, {"member": "none", "r²SCAN+rVV10": 1.54, "HSE06-D3(BJ)": 1.66, "rev-vdW-DF2": 1.4, "RPBE": 0.84}], "agreement": {"margin": 0.03, "all methods but CCSD(T) on a cluster and RPBE and ωB97M-V on a cluster": {"on_each_member's_sign": {"agree": 2, "disagree": 0}, "on_each_pair's_order": {"agree": 1, "disagree": 0}}, "all methods": {"on_each_member's_sign": {"agree": 2, "disagree": 0}, "on_each_pair's_order": {"agree": 0, "disagree": 0, "too_close_to_tell": 1}}, "HSE06-D3(BJ) against r²SCAN+rVV10": {"on_each_member's_sign": {"agree": 2, "disagree": 0}, "on_each_pair's_order": {"agree": 1, "disagree": 0}, "mean_difference": 0.12, "mean_absolute_difference_as_percent_of_the_mean_size": 7.9, "mean_absolute_difference_in_changes_between_members_as_percent_of_their_mean_size": 0.0}, "rev-vdW-DF2 against r²SCAN+rVV10": {"on_each_member's_sign": {"agree": 2, "disagree": 0}, "on_each_pair's_order": {"agree": 1, "disagree": 0}, "mean_difference": -0.135, "mean_absolute_difference_as_percent_of_the_mean_size": 8.9, "mean_absolute_difference_in_changes_between_members_as_percent_of_their_mean_size": 16.7}, "RPBE against r²SCAN+rVV10": {"on_each_member's_sign": {"agree": 2, "disagree": 0}, "on_each_pair's_order": {"agree": 0, "disagree": 0, "too_close_to_tell": 1}, "mean_difference": -0.675, "mean_absolute_difference_as_percent_of_the_mean_size": 44.7, "mean_absolute_difference_in_changes_between_members_as_percent_of_their_mean_size": 83.3}}}]}